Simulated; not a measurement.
{"formula": "HgIn4I2Br2", "space_group": "C2/m", "property": "orbital make-up of the electronic states", "method": {"name": "r²SCAN+rVV10, with Löwdin's projections of the states", "program": "our DFT code", "known_error": "In our tests on 61 crystals, our DFT code and VASP agreed within 0.05 eV on a centre and 1 point on a share nine times in ten, but another choice of orbitals often changes a share by 10 to 60% of itself, and typically moves a centre by 0.1 eV, or by 0.3 for an early metal's d and 0.7 for a metal's p."}, "notes": ["Our DFT code projects the states on free atoms' orbitals, made orthogonal by Löwdin's method, and our own script averages over energy, so counts and shares are approximate.", "A shell's centre is the mean energy of the middle 80% of its filled states, over all its element's atoms, and its marks are the means around their 10% and 90% points. Its count includes its share of the bonds, so a formally empty shell has one too.", "Energies are from the valence-band top, and states are counted down to −17 eV. A shell may have gaps between its marks, so its centre is a mean and needn't be a level. Weight in a distant band can pull a mark far out, and the centre too.", "The shares of the highest filled and the lowest empty state are means over any states that are degenerate with them. Those within 0.3 eV can differ, since a flatter band nearby can outweigh that state.", "The rest of the states lies in shells that aren't named, such as most elements' outer s, or in no orbital, as between the atoms. Most metals' empty p shells aren't projected on, so their neighbours' counts and shares take in part of that weight.", "The remaining notes are on the crystal's structure and ground state.", "With spin–orbit coupling a gap in r²SCAN+rVV10 is usually too narrow, so it needn't be nearer the real one than the gap without."], "caution": "The crystal's structure or ground state is in some doubt; see the notes after the results.", "structure": {"cell": {"a": 20.469, "b": 4.67, "c": 6.525, "beta": 103.59}, "sites": [["Hg", "2a", 0, 0, 0], ["In", "4i", 0.2592, 0, 0.3122], ["In", "4i", 0.4596, 0, 0.252], ["I", "4i", 0.1101, 0, 0.5337], ["Br", "4i", 0.3271, 0, 0.9415]], "relaxed_in": "r²SCAN+rVV10", "starting_structure": "a calculated one from the Alexandria database"}, "values": {"filled_shells": {"Hg 5d": {"electrons_per_atom": 9.9, "centre_eV": -7.34, "lower_mark_eV": -7.7, "upper_mark_eV": -7.0}, "In 5s": {"electrons_per_atom": 1.8, "centre_eV": -4.24, "lower_mark_eV": -7.0, "upper_mark_eV": -1.4}, "In 5p": {"electrons_per_atom": 1.2, "centre_eV": null, "lower_mark_eV": null, "upper_mark_eV": -2.1}, "I 5p": {"electrons_per_atom": 5.2, "centre_eV": -3.27, "lower_mark_eV": -5.4, "upper_mark_eV": -1.8}, "Br 4p": {"electrons_per_atom": 5.3, "centre_eV": -3.97, "lower_mark_eV": -5.8, "upper_mark_eV": -2.4}}, "shares_within_0.3_eV_of_the_valence_band_top_percent": {"In 5s": 49, "In 5p": 11, "I 5p": 9, "Br 4p": 7, "the rest": 23}, "shares_within_0.3_eV_of_the_conduction_band_bottom_percent": {"In 5p": 69, "I 5p": 13, "In 5s": 5, "Br 4p": 3, "the rest": 9}, "shares_of_the_highest_filled_state_percent": {"In 5s": 54, "Br 4p": 9, "In 5p": 7, "I 5p": 6, "the rest": 23}, "shares_of_the_lowest_empty_state_percent": {"In 5p": 72, "I 5p": 13, "Br 4p": 4, "In 5s": 2, "the rest": 8}}, "ground_state": {"method": "r²SCAN+rVV10", "program": "our DFT code", "energy_above_hull_meV_per_atom": 34, "magnetic_order": "none"}, "notes_on_the_results": {"notes": ["Part of In 5p lies far down, among the s bands, which pull its lower mark down to −13.2 eV, and can pull its centre too, which comes out at −4.95 eV, so neither is given as a value.", "These states are calculated without spin–orbit coupling, which would split Br 4p, Hg 5d, I 5p and In 5p, and could mix or swap the make-up of the band edges.", "The remaining notes are on the crystal's structure and ground state.", "In r²SCAN+rVV10, a gap as narrow as this crystal's is often half the real one, or less."]}, "run_times": {"this_property": ["Our DFT code, r²SCAN+rVV10 single point with density of states (9 atoms, 245 k-points, 1,296-point k-mesh for the density of states): 72 s on 16 vCPUs (Intel Xeon)."]}}